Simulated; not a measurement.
{"formula": "ScVO2(SeO3)2", "space_group": "P2_1/c", "property": "point defect", "of": {"defect": "interstitial V"}, "method": {"name": "r²SCAN supercell at one k-point, searched from several starting structures in PBEsol, corrected for its size, and set against HSE06's band edges", "program": "VASP 6.6.1, with our DFT code for the band edges and the permittivity, and pydefect 0.10.1 for the correction"}, "notes": ["Charges from +5 to −1 were calculated, in a supercell of 96 atoms whose images lie 9.2 Å apart. There, at one mean-value k-point, away from Γ, VASP relaxed 35 defect structures with PBEsol, and then, with r²SCAN, the best at each charge that the defect held. A relaxation stops, often at its first step in the second functional, once it is predicted to gain under 4 meV more in the first or 8 meV in the second, and that gain is counted. One that runs out of steps may have up to 50 meV left. The size correction (after Kumagai and Oba) uses a static permittivity of 7.0 to 10.4 by axis.", "The remaining notes are on the crystal's structure and ground state.", "A real form can lie above another if it is made at high pressure or temperature. DFT can also misrank two forms, as r²SCAN puts rutile above anatase, and hcp Co above bcc.", "In our tests on thirteen oxides of pentavalent V, the gap in r²SCAN was from 13% narrower than the measured one to 30% wider, and more often wider."], "caution": "The crystal's structure or ground state is in some doubt; see the notes after the results.", "values": {"host_band_gap_eV": 3.96, "stable_charges": [5, 4, 3, 2, 1, 0, -1], "transition_levels": [{"charges": "+5/+4", "above_valence_band_eV": 0.52, "below_conduction_band_eV": 3.43}, {"charges": "+4/+3", "above_valence_band_eV": 1.1, "below_conduction_band_eV": 2.85}, {"charges": "+3/+2", "above_valence_band_eV": 1.24, "below_conduction_band_eV": 2.72}, {"charges": "+2/+1", "above_valence_band_eV": 2.53, "below_conduction_band_eV": 1.42}, {"charges": "+1/0", "above_valence_band_eV": 2.62, "below_conduction_band_eV": 1.34}, {"charges": "0/-1", "above_valence_band_eV": 2.87, "below_conduction_band_eV": 1.09}], "formation_energy_with_fermi_level_at_valence_band_top_eV": {"+5": -3.14, "+4": -2.62, "+3": -1.51, "+2": -0.28, "+1": 2.25, "0": 4.87, "-1": 7.74}, "formation_energy_with_fermi_level_in_mid_gap_eV": 3.68, "growth_for_these_energies": {"favours_the_defect": "most", "chemical_potentials_from_elements_at_0_K_eV": {"V": -5.87}, "in_equilibrium_with": ["elemental Se", "solid Sc₂(SeO₃)₃ from the Materials Project", "solid ScV₃O₉ from Alexandria"]}, "opposite_growth": {"chemical_potentials_from_elements_at_0_K_eV": {"V": -5.95}, "in_equilibrium_with": ["O₂ gas at 1000 K and 1 bar", "elemental Se", "solid Sc₂(SeO₃)₃ from the Materials Project"], "adds_to_formation_energy_eV": 0.08}, "unpaired_electrons": {"+5": 0, "+4": 1, "+3": 2, "+2": 3, "+1": null, "0": 1, "-1": null}, "capture_of_a_carrier": {"charge_before": 1, "captures": "hole", "zero_phonon_line_eV": 2.53, "relaxation_energy_eV": 1.98, "mean_phonon_energy_meV": null, "huang_rhys_factor": null, "classical_barrier_to_nonradiative_capture_eV": null, "emission_peak_if_radiative_eV": null, "emission_width_at_300_K_eV": null}}, "structure": {"cell": {"a": 6.621, "b": 15.919, "c": 6.683, "beta": 92.87}, "sites": [["Sc", "4e", 0.0584, 0.1983, 0.3555], ["V", "4e", 0.3314, 0.0166, 0.3152], ["Se", "4e", 0.0417, 0.1049, 0.851], ["Se", "4e", 0.4338, 0.684, 0.9731], ["O", "4e", 0.0247, 0.1766, 0.0361], ["O", "4e", 0.07, 0.1818, 0.6776], ["O", "4e", 0.1205, 0.0688, 0.3676], ["O", "4e", 0.2088, 0.5809, 0.6926], ["O", "4e", 0.2511, 0.6836, 0.1374], ["O", "4e", 0.37, 0.2177, 0.3828], ["O", "4e", 0.4242, 0.0618, 0.1301], ["O", "4e", 0.4956, 0.5723, 0.9694]], "relaxed_in": "r²SCAN", "starting_structure": "a measured one from the Crystallography Open Database"}, "ground_state": {"method": "r²SCAN", "program": "our DFT code", "energy_above_hull_meV_per_atom": 7, "magnetic_order": "none"}, "notes_on_the_results": {"notes": ["Aligned by the mean electrostatic potential, HSE06's valence-band top lies 0.57 eV below r²SCAN's, and its conduction-band bottom 0.64 eV above r²SCAN's, whose gap is 2.75 eV with the supercell's settings. Unless it is said below, a deep level stays put while those edges move, so its depth changes by that edge's shift.", "At a charge of +3, with two unpaired electrons and 80% of the atoms' spin on three V, it has 5 O at 1.71 to 2.05 Å, and one O atom has moved 1.8 Å towards it. At a charge of +2, with three unpaired electrons and 74% of the atoms' spin on three V, it has 4 O at 1.71 to 2.05 Å, and one O atom has moved 1.8 Å towards it. At a charge of +4, with one unpaired electron and 63% of the atoms' spin on one V, it has 4 O at 1.67 to 1.87 Å, and one Se atom has moved 1.1 Å away from it. At a charge of +1, with two unpaired electrons and 76% of the atoms' spin on one V, it has 4 O at 1.90 to 2.17 Å, and 2 O atoms have moved 0.9 Å off their sites. At a charge of +5, it has 4 O at 1.65 to 1.79 Å, and one Se atom has moved 1.1 Å away from it.", "From its element at 0 K, whatever else that would form, it costs 5.87 eV less.", "At a charge of +1 the defect can capture a hole from the valence-band top, which frees 2.53 eV. The atoms then rearrange, by 50.6 amu^½ Å in mass-weighted distance, and give 1.98 eV to phonons, so the emission peaks at 0.55 eV. Of that relaxation, 0.37 eV is the correction for the cell's size, mostly for the ions' polarisation beyond it. The motion and its forces are only those within the cell. An atom moves by 1.5 Å or more, so that distance is too long if a like site lies nearer. By the forces that set off that motion, the phonons' mean energy is 33 meV, and so the Huang–Rhys factor is 60. That makes the band 0.60 eV wide at half its height in the cold, and 0.80 eV at 300 K. The two states' parabolas cross 0.04 eV up, which is the classical barrier to capture without light. Any error in HSE06's gap passes into these energies. One pair of parabolas doesn't describe so long a move, so the phonons' energy, the Huang–Rhys factor and the barrier can't be trusted. This isn't the light of a transition within V's own d or f shells, which wasn't calculated. By these energies so much of what the capture frees goes to phonons that it would hardly give light, so its peak and width are only for information. The hole is taken from its band's edge, though by this method it first traps itself in this crystal, by 0.47 eV, which would lower the zero-phonon line by as much. In our tests in GaN, this method's emission peaks were 0.15 to 0.9 eV too low.", "Where V has a partly filled d or f shell, its levels are less sure, since r²SCAN misplaces such a shell. The spin isn't settled, since with four unpaired electrons the charge of +1 lies only about 0.09 eV higher than with two; and with two unpaired electrons the charge of −1 lies only about 0.02 eV higher than with four. At a charge of +5 the correction for the cell's size is 4.0 eV. It takes the charge as a point, and hasn't been tested here at so high a charge, so what rests on that state is less sure than usual.", "O₂ is taken as no richer than at 1000 K and 1 bar, and all else is at 0 K. With the Fermi level less than 0.65 eV above the valence-band top its energy is below zero, so it would form until it had pushed the Fermi level back.", "The size correction reaches 4.0 eV, so the energy at a charge of +5, +4 and +3 is less sure. The level (+5/+4) lies inside r²SCAN's own valence band, and would leave the gap if it moved with that edge to HSE06's. By this method, the last hole at a charge of +5 is bound hardly more deeply, if at all, than one that traps itself in the perfect crystal, which gains 0.47 eV with its self-interaction avoided. So it may belong or pass to the host, and that charge may not be stable. The charges +3 and +1 are stable by 0.07 eV at most, which is within this method's error, so they may not all be stable. Its structure at a charge of 0 and −1 isn't described here, and may differ by bonds that are broken or made. Only its likeliest places were calculated, so a lower one may have been missed. Only the nearest neighbours are listed, so longer bonds may be left out. In such a compound of V, HSE06's gap may be too wide as well as too narrow, and the levels' depths err with it. The edges' error also passes into the formation energies of charged states, and of those with a shallow or localised carrier.", "The remaining notes are on the crystal's structure and ground state.", "The crystal lies 7 meV per atom above another structure of this formula, a measured one (COD 4336278) in space group P2_1/c too but with its atoms arranged differently."], "on_the_method": {"known_error": "This sort of defect wasn't checked systematically, but donors' levels deeper than 0.1 eV were 0.4 eV from measured ones on average, and anion vacancies' 0.6 eV; formation energies were 0.5 eV off for Schottky and Frenkel pairs, nearly all in halides, and a like calculation of neutral oxygen vacancies was 0.8 eV off."}}, "run_times": {"this_property": ["Our DFT code, r²SCAN single point (48 atoms, 16 k-points): 14 s on 16 vCPUs (AMD EPYC).", "Our DFT code, HSE06 single point with band energies (48 atoms, 16 k-points, bands at 1 k-point): 7.8 min on 32 vCPUs (AMD EPYC).", "Our DFT code, r²SCAN single point with band energies (48 atoms, 30 k-points, bands at 4 k-points): 20 s on 16 vCPUs (AMD EPYC).", "Our DFT code, r²SCAN DFPT Γ-point phonons, permittivity and Born charges with their ground state (48 atoms, 24 k-points, further k-points of its own for the field's response): 5.2 min on 16 vCPUs (AMD EPYC).", "pydefect, finite-size charge corrections, 43 runs: 2 to 4 s each on 4 vCPUs, summing to 2.0 min.", "Its runs, timed or not, include those on the perfect crystal, and any on an element, but not those behind its hull of competing phases."]}}